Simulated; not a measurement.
{"formula": "RbAuUTe3", "space_group": "Cmcm", "property": "a calculation that gave no result", "of": {"calculation": "harmonic phonons", "settings": {"functional": "r2SCAN", "listed": true}}, "method": {"name": "harmonic phonons, for the crystal as relaxed in r²SCAN+rVV10", "program": "dft"}, "notes": ["The remaining notes are on the crystal's structure and ground state.", "A partly filled 5f shell has several states in r²SCAN, and a calculation can end in one that is up to 0.1 eV per atom above the lowest, with another gap and another ranking of the magnetic orders.", "The ground state's moments on uranium are the spins alone, without the orbital moments that spin–orbit coupling brings. The real moments on uranium, and their order, may be quite different, or they may vanish.", "Without spin–orbit coupling, a narrow gap in r²SCAN+rVV10 of a compound of Sb, Te, Hg or Tl can be too wide as well as too narrow.", "With spin–orbit coupling a gap in r²SCAN+rVV10 is usually too narrow, so it needn't be nearer the real one than the gap without.", "r²SCAN+rVV10 can choose the wrong magnetic order, or give one to a crystal that really has none."], "caution": "The crystal's structure or ground state is in some doubt; see the notes after the results.", "structure": {"cell": {"a": 4.383, "b": 16.024, "c": 11.392}, "sites": [["Rb", "4c", 0, 0.2474, 0.25], ["Au", "4c", 0, 0.538, 0.25], ["U", "4a", 0, 0, 0], ["Te", "4c", 0, 0.9299, 0.25], ["Te", "8f", 0, 0.3678, 0.5498]], "relaxed_in": "r²SCAN+rVV10", "starting_structure": "a calculated one from the Materials Project"}, "ground_state": {"method": "r²SCAN+rVV10", "program": "dft", "energy_above_hull_meV_per_atom": 0, "magnetic_order": "antiferromagnetic", "kind_of_order_is_decided_in_this_method": false}, "notes_on_the_results": {"notes": ["No spectrum is given, since one of its calculations didn't finish.", "The remaining notes are on the crystal's structure and ground state.", "The magnetic order is undecided, since the lowest states are too close to rank with confidence."]}, "run_times": {"this_calculation": ["r²SCAN+rVV10 single point, 12 runs (spin-polarised): from 20 min (24 atoms, 96 k-points) to 2.2 h (48 atoms, 48 k-points) on 32 vCPUs, summing to 13 h.", "r²SCAN+rVV10 single point, 3 runs (24 atoms, 96 k-points, spin-polarised): 43 to 59 min each on 16 vCPUs, summing to 2.5 h.", "r²SCAN+rVV10 single point, with its SCF unconverged, 9 runs (24 atoms, 96 k-points, spin-polarised): 43 min to 2.4 h each on 16 vCPUs (AMD EPYC), summing to 13 h.", "r²SCAN+rVV10 single point, with its SCF unconverged, 6 runs (48 atoms, 48 k-points, spin-polarised): 90 min to 3.2 h each on 32 vCPUs (AMD EPYC), summing to 13 h.", "r²SCAN+rVV10 single point, out of memory (48 atoms, 48 k-points, spin-polarised): 2 s on 32 vCPUs (AMD EPYC).", "Together these used 1078 vCPU-hours."]}}